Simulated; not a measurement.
{"formula": "Ba4Pd3Pt", "space_group": "Pmm2", "property": "plasma frequency and Fermi velocity", "method": {"name": "r²SCAN", "program": "The DFT code and BoltzTraP2 26.3.1", "known_error": "In our tests on 28 metals, its plasma frequencies missed the measured ones by 13% in the median and were mostly too high, most of all in the magnets Fe and FeSn, at 1.7 and 2.6 times the measured."}, "notes": ["BoltzTraP2 interpolated the bands from 7140 irreducible k-points. The sums over the Fermi surface are at 300 K, without spin–orbit coupling. The plasma frequency is Drude's, unscreened. All electrons are taken to have one mean free path λ, which isn't calculated. Correlations that make electrons heavier are left out."], "caution": "Some of these results are doubtful; see the notes after them.", "values": {"plasma_frequency_eV": 1.24, "rms_fermi_velocity_1e5_m_per_s": 4.08, "resistivity_times_mean_free_path_1e-16_ohm_m2": 140, "lowest_plasma_frequency_eV": 1.03, "highest_plasma_frequency_eV": 1.55, "resistivity_times_mean_free_path_along_best_axis_1e-16_ohm_m2": 97.2, "resistivity_times_mean_free_path_along_worst_axis_1e-16_ohm_m2": 183}, "structure": {"cell": {"a": 4.412, "b": 4.682, "c": 11.74}, "sites": [["Ba", "1a", 0, 0, 0], ["Ba", "1b", 0, 0.5, 0.2723], ["Ba", "1c", 0.5, 0, 0.5009], ["Ba", "1d", 0.5, 0.5, 0.7811], ["Pd", "1a", 0, 0, 0.7077], ["Pd", "1b", 0, 0.5, 0.5716], ["Pd", "1c", 0.5, 0, 0.2082], ["Pt", "1d", 0.5, 0.5, 0.0647]], "relaxed_in": "r²SCAN", "starting_structure": "a calculated one from the Alexandria database"}, "ground_state": {"method": "r²SCAN", "program": "dft", "energy_above_hull_meV_per_atom": 14, "magnetic_order": "none"}, "notes_on_the_results": {"notes": ["The plasma frequency is 1.55 eV along b, 1.06 along c and 1.03 along a, with a root mean square of 1.24. On their own k-mesh, these sums have 0.11 states per eV and atom at the Fermi level.", "The resistivity times λ is 97.2 × 10⁻¹⁶ Ω m² along b, 175 along c and 183 along a, with a harmonic mean of 140.", "In this method it has few carriers, whose number rests on a slight overlap of the bands, so these figures are only rough."]}, "run_times": {"this_property": ["r²SCAN single point with band energies (8 atoms, 196 k-points, bands at 64 k-points): 33 s on 4 vCPUs (AMD EPYC).", "r²SCAN single point with band energies, 15 runs (8 atoms, 196 k-points): from 12 s (bands at 158 k-points) to 67 s (bands at 1,428 k-points) on 16 vCPUs (AMD EPYC), summing to 9.6 min.", "BoltzTraP2, band interpolation and Boltzmann transport, 5 runs (8 atoms): from 3 s (5 bands, 64 irreducible k-points) to 45 s (5 bands, 2,604 irreducible k-points) on 4 vCPUs (AMD EPYC), summing to 62 s.", "BoltzTraP2, band interpolation and Boltzmann transport (8 atoms, 4 bands, 7,140 irreducible k-points): 3.1 min on 32 vCPUs (Intel Xeon).", "Together these used 4.3 vCPU-hours."]}}